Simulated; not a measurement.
{"formula": "Ba5SiO4Br6", "space_group": "C2/c", "property": "refractive index and optical absorption", "method": {"name": "r²SCAN+rVV10 by independent particles, moved to HSE06's gap, without excitons, local fields, phonons or spin–orbit coupling", "program": "dft", "known_error": "In our tests on 54 crystals with direct gaps over 1.2 eV, it missed the refractive index measured below the gap by 3% on average, while Abbe numbers were about a quarter too high, and absorption near the edge was often only half the measured."}, "notes": ["The remaining notes are on the crystal's structure and ground state.", "The gap in r²SCAN+rVV10 is typically 20 to 30% too narrow, by our tests."], "values": {"refractive_index_at_long_wavelengths": 1.83, "electronic_permittivity": 3.34, "refractive_index_at_589_nm": 1.86, "refractive_index_at_589_nm_by_polarisation": {"at 37° from a": 1.85, "along b": 1.86, "at 22° from c": 1.87}, "birefringence_at_long_wavelengths": 0.014, "birefringence_at_589_nm": 0.015, "abbe_number": 39, "onset_of_direct_absorption_at_1_per_μm_eV": 6.03, "onset_above_band_gap_eV": 0.24, "onset_of_direct_absorption_at_10_per_μm_eV": 6.44, "direct_absorption_at_589_nm_per_μm": 0, "efficiency_of_an_ideal_solar_cell_0.5_μm_thick_by_direct_absorption_percent": 0.0}, "structure": {"cell": {"a": 9.69, "b": 15.154, "c": 12.073, "beta": 105.18}, "sites": [["Ba", "4e", 0, 0.7095, 0.25], ["Ba", "8f", 0.0501, 0.122, 0.4839], ["Ba", "8f", 0.1598, 0.4242, 0.1349], ["Si", "4e", 0, 0.9251, 0.25], ["O", "8f", 0.0773, 0.0195, 0.8658], ["O", "8f", 0.1185, 0.1402, 0.7158], ["Br", "4c", 0.25, 0.25, 0], ["Br", "4e", 0, 0.2564, 0.25], ["Br", "8f", 0.134, 0.3496, 0.5507], ["Br", "8f", 0.1879, 0.4678, 0.8675]], "relaxed_in": "r²SCAN+rVV10", "starting_structure": "a calculated one from the Materials Project"}, "ground_state": {"method": "r²SCAN+rVV10", "program": "dft", "energy_above_hull_meV_per_atom": 0, "magnetic_order": "none"}, "notes_on_the_results": {"notes": ["Every transition is moved up by 0.70 eV, which makes the least direct gap 5.79 eV, as in HSE06. That is also its band gap.", "The transition across r²SCAN+rVV10's least direct gap, at Γ, is weak: its Kane energy 2|p|²/m is 0.54 eV, as a mean over polarisations. The first transition at that point whose mean Kane energy is 1 eV or more lies 0.30 eV higher.", "Some polarisation reaches 1 per μm at 5.86 eV, and at 6.16 eV all of them do, a spread of 0.30 eV. The first polarisation lies at 32° from c and the last at 25° from a, 82° apart.", "Up to 13 eV, the mean ε₂, smoothed, has a peak of 6.1 at 8.3 eV.", "The onsets share the error of HSE06's gap. In our tests on crystals other than halides to which it gave 4 to 6 eV, HSE06 missed 14 measured band gaps by 0.4 eV on average, nearly always too narrow, and 28 edges of absorption by as much, either way."]}, "run_times": {"this_property": ["HSE06 single point with band energies (32 atoms, 8 k-points, bands at 4 k-points): 54 s on 32 vCPUs (AMD EPYC).", "r²SCAN+rVV10 single point with independent-particle optics, 2 runs (32 atoms, 24 k-points): 44 s (1 k-point for the optics, 135 empty bands) and 12 min (203 empty bands) on 16 vCPUs (AMD EPYC).", "Together these used 4.0 vCPU-hours."]}}